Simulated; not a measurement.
{"formula": "KNaF2", "space_group": "R-3m", "property": "effective masses", "method": {"name": "r²SCAN without spin–orbit coupling or phonons, as the bare bands' conductivity masses, averaged over each edge's carriers at 300 K", "program": "The DFT code and BoltzTraP2 26.3.1", "known_error": "We have no test on bands as narrow as its holes', whose masses depend strongly on the functional, and whose real carriers often hop as small polarons, while in our tests the electrons' masses of 12 semiconductors were 8% off HSE06's."}, "notes": ["A carrier's mass is the harmonic mean over directions.", "The distance to the next band is the least at one k-point, among the states within 0.1 eV of the edge.", "The remaining notes are on the crystal's structure and ground state.", "The gap of a halide in r²SCAN is typically 25 to 35% too narrow, by our tests."], "values": {"electron_mass_mₑ": 0.56, "electron_masses_by_direction_mₑ": {"in the ab plane": 0.55, "along c": 0.59}, "electron_density_of_states_mass_mₑ": 0.55, "effective_density_of_conduction_states_at_300_K_per_cm3": 1e+19, "conduction_bottom_at": "Γ", "distance_to_the_next_conduction_band_eV": 2.84, "hole_mass_mₑ": 7.0, "hole_masses_by_direction_mₑ": {"in the ab plane": 7.8, "along c": 5.7}, "hole_density_of_states_mass_mₑ": 8.3, "effective_density_of_valence_states_at_300_K_per_cm3": 6e+20, "valence_top_at": "Γ", "distance_to_the_next_valence_band_eV": 0.0}, "structure": {"cell": {"a": 3.478, "c": 17.458}, "sites": [["K", "3a", 0, 0, 0], ["Na", "3b", 0, 0, 0.5], ["F", "6c", 0, 0, 0.2389]], "relaxed_in": "r²SCAN", "starting_structure": "a calculated one from the Alexandria database"}, "ground_state": {"method": "r²SCAN", "program": "dft", "energy_above_hull_meV_per_atom": 38, "magnetic_order": "none"}, "run_times": {"this_property": ["r²SCAN single point with band energies, 5 runs (4 atoms, 196 k-points): from 5 s (bands at 103 k-points) to 10 s (bands at 320 k-points) on 4 vCPUs (Intel Xeon), summing to 39 s.", "BoltzTraP2, band interpolation and Boltzmann transport (4 atoms, 6 bands, 462 irreducible k-points): 11 s on 4 vCPUs (AMD EPYC).", "Together these used 3.3 vCPU-minutes."]}}